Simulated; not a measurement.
{"formula": "NiPd5Se8", "space_group": "F-43m", "property": "Bader charges", "method": {"name": "r²SCAN, with Bader's analysis of the density", "program": "our DFT code", "known_error": "In our tests on over 100 crystals, our DFT code's and VASP's mean charges of an element differed by 0.01 e in the median, and by about 0.3 e at most, in perchlorates, where our DFT code's match a calculation with all the electrons."}, "notes": ["Sites are numbered by element in the order of the structure's list, and are given only where an element's atoms differ by 0.05 e or more.", "A Bader charge is not an oxidation state: in a salt it's usually smaller, and in an alloy it also counts how the atoms share the space.", "Our own script averages the atoms' charges, and gives any maximum of the density on a bond between two like atoms of a non-metal or metalloid to those atoms.", "Electrons between the atoms, as in an electride, count as an atom's unless the density has a maximum there."], "structure": {"cell": {"a": 10.437}, "sites": [["Ni", "4a", 0, 0, 0], ["Pd", "4c", 0.25, 0.25, 0.25], ["Pd", "16e", 0.6254, 0.6254, 0.6254], ["Se", "16e", 0.3848, 0.3848, 0.3848], ["Se", "16e", 0.8706, 0.8706, 0.8706]], "relaxed_in": "r²SCAN", "starting_structure": "a calculated one from the Alexandria database"}, "values": {"mean_charges_e": {"Ni": 0.4, "Pd": 0.27, "Se": -0.22}, "charges_of_unlike_sites_e": {"Pd1": 0.12, "Pd2": 0.3, "Se1": -0.15, "Se2": -0.29}, "mean_basin_volumes_Å3": {"Ni": 15.1, "Pd": 16.9, "Se": 23.1}}, "ground_state": {"method": "r²SCAN", "program": "our DFT code", "energy_above_hull_meV_per_atom": 44, "magnetic_order": "none"}, "run_times": {"this_property": ["Our DFT code, r²SCAN single point with Bader charges (14 atoms, 7×7×7 k-mesh): 59 s on 4 vCPUs (Intel Xeon)."]}}